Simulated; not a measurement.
{"formula": "BiMg2InO6", "space_group": "R3", "property": "piezoelectric response", "method": {"name": "r²SCAN, from the Berry phases and stresses of strained cells, the Born charges and the vibrations at Γ, at 0 K", "program": "dft", "known_error": "In our tests of r²SCAN on three crystals like wurtzite, d₃₃ was 2 to 20% from the measured one, and a soft crystal's coefficients, or those whose electrons' and atoms' parts largely cancel, can be much further off."}, "notes": ["The coefficients are the independent ones of one domain, in Voigt's notation, with x along a and y in the plane of a and b. e is for a held strain, and d for a free crystal. Both change sign in the inverted crystal.", "The values leave out spin–orbit coupling.", "The remaining notes are on the crystal's structure and ground state.", "The gap of an oxide of Zn, Cd, In or tetravalent Sn in r²SCAN is often half the real one."], "caution": "Some of these results are doubtful; see the notes after them.", "values": {"largest_longitudinal_e_C_per_m2": 0.78, "largest_longitudinal_d_pC_per_N": 3.2, "largest_shear_d_pC_per_N": 3.2, "size_of_hydrostatic_d_pC_per_N": 3.8, "largest_longitudinal_g_mV_m_per_N": 25.5, "largest_thickness_coupling_k2_percent": 2.1, "largest_shear_thickness_coupling_k2_percent": 0.6, "largest_clamped_film_e31f_C_per_m2": 0.42, "largest_harvesting_figure_GPa": 1.6, "e_C_per_m2": {"e11": -0.16, "e14": 0.02, "e15": -0.08, "e22": -0.13, "e31": 0.39, "e33": 0.78}, "d_pC_per_N": {"d11": -1.1, "d14": 0.3, "d15": -1.1, "d22": -0.9, "d31": 0.3, "d33": 3.2}, "elastic_constants_GPa": {"C11": 267, "C12": 111, "C13": 88.2, "C33": 229, "C44": 79.0, "C14": 3.8, "C15": 0.7}}, "structure": {"cell": {"a": 5.339, "c": 14.292}, "sites": [["Bi", "3a", 0, 0, 0], ["Mg", "3a", 0, 0, 0.2075], ["Mg", "3a", 0, 0, 0.7063], ["In", "3a", 0, 0, 0.4935], ["O", "9b", 0.0332, 0.3615, 0.2709], ["O", "9b", 0.0457, 0.6826, 0.7693]], "relaxed_in": "r²SCAN", "starting_structure": "a calculated one from the Alexandria database"}, "ground_state": {"method": "r²SCAN", "program": "dft", "energy_above_hull_meV_per_atom": 0, "magnetic_order": "none"}, "notes_on_the_results": {"notes": ["The longitudinal e is largest in size along c, at +0.78 C/m². Of that, −0.16 comes from the electrons with the atoms held, and +0.94 from the atoms' shifts, to which the vibration at 224 cm⁻¹ (45% O, 28% Mg, 14% Bi and 12% In, by kinetic energy) gives +1.06.", "A plate's most nearly longitudinal thickness vibration has a coupling k² of up to 2.1%, with the plate's normal along c. Along it, the static permittivity with the cell held is 13.7, and the stiffness against stretching is 229 GPa. A shear thickness vibration's k² is up to 0.6%, with the normal along (x, y, z) = (0.92, 0.38, 0.07). Its motion is along (x, y, z) = (−0.28, 0.79, −0.54), with an e of 0.22 C/m² in size and a stiffness at zero field of 77.1 GPa. The static permittivity along that normal is 10.8.", "In a film that its substrate holds in the plane, the transverse coefficient e₃₁,f, which is the charge on its faces for a stretch in the plane, is up to 0.42 C/m² in size, with the film's normal along (x, y, z) = (0.09, 0.78, 0.62). With that normal, e₃₁,f is +0.42 C/m² for a stretch along (x, y, z) = (−0.52, −0.49, 0.70), against +0.15 for one across that. Of the +0.42, +0.07 comes from the electrons with the atoms held, and +0.35 from the atoms' shifts, to which the vibration at 224 cm⁻¹ (45% O, 28% Mg, 14% Bi and 12% In, by kinetic energy) gives +0.25. The harvesting figure e₃₁,f²/ε is up to 1.6 GPa, with the normal along (x, y, z) = (0.06, 0.81, 0.58), where e₃₁,f is 0.41 C/m² in size and the film's relative permittivity is 11.8.", "In size, the largest longitudinal d is 3.2 pC/N, along c. The largest voltage coefficient g of a plate with electrodes on its faces, which is d over the free crystal's permittivity, both along its normal, is 25.5 mV m/N, along c. The largest shear coefficient of any cut is 3.2 pC/N in size, with the field along (x, y, z) = (−0.19, 0.57, 0.80), and the shear in a plane that contains the field. The hydrostatic coefficient, which is the polarisation that an equal pressure on all sides gives, is 3.8 pC/N in size. For a field along the polar axis, in whichever sense gives the larger result, the least of the three principal strain coefficients is 0.3 pC/N. That is no further from zero than its error of 0.8 pC/N, so its sign isn't settled."]}, "run_times": {"this_property": ["r²SCAN DFPT Γ-point phonons, permittivity and Born charges with their ground state (10 atoms, 5×5×5 k-mesh, further k-points of its own for the field's response): 42 s on 16 vCPUs (AMD EPYC).", "r²SCAN single point with Berry-phase polarisation, 5 runs (10 atoms, 6×6×6 k-mesh): 12 to 25 s each on 4 vCPUs (AMD EPYC), summing to 1.8 min.", "Together these used 19 vCPU-minutes."]}}